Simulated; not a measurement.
{"property": "core-level binding energies and their shifts (XPS)", "surface": "amorphous SiO₂ with 2.1 OSiMe₃ and 2.1 OH per nm²", "species": "tBuCOOH (pivalic acid), after a reaction on the surface. It has become C6H13O2 (with CH3 from the slab, bonded to the surface's Si). Within the slab 1 Si–C bond opened.", "structure_from": "r²SCAN+rVV10 in our DFT code relaxed it, after a search with a learned potential. That search was for the whole adsorbate and met this product on the way, so other products may lie lower, and the barrier to it wasn't calculated. In that functional it lies at -1.22 eV from the clean slab and the free adsorbate.", "series": ["Core levels of the products of the adsorption of the carboxylic acids, RCOOH, on amorphous SiO₂ with 2.1 OSiMe₃ and 2.1 OH per nm², changing the group R", "Core levels of the products of the adsorption of tBuCOOH on amorphous SiO₂, changing how the surface is ended"], "slab": "The slab was cut from a glass that the learned potential PET-MAD-S 1.6 quenched from the melt, and that r²SCAN+rVV10 relaxed to zero stress. Its lower part is held, and the cut bonds there are capped with H or OH. That potential chose which silanols to condense, and annealed the top, and r²SCAN+rVV10 then chose among several forms. SiMe₃ took the place of H in half of the silanols. Here its cell has 62 O, 32 Si, 46 H and 14 C in all, on 1.45 nm², which makes 0.69 of the added species per nm². This is one patch of 1.5 nm² of one glass, whose sites differ from each other and from other patches'. It has strained small rings, and hollows about 5 Å deep. The clean face is metastable, as a rearranged form of a slab of 137 atoms lies about 0.1 eV lower in r²SCAN+rVV10.", "definition": "A binding energy is the energy that takes one electron out of that atom's core shell, with the other electrons relaxed and the nuclei held, as in the main line of an X-ray photoelectron spectrum (XPS). It counts from the clean face's vacuum level, with the substrate's own lines held where they are on the clean face, as spectra are aligned in practice. A measured spectrum counts from the sample's Fermi level, and so lies several eV lower, so it's the distances between the lines here, the substrate's included, that compare with one. A shift is this line less the other, so that a positive one is a higher binding energy. Its initial-state part is the change in the depth of the shell's Kohn–Sham level without a hole, and its final-state part is the rest, which is negative where the hole is better screened. Satellites, multiplets and vibrations are left out.", "method": "Plane-wave PAW DFT in VASP 6.6.1, in r²SCAN, HSE06 and PBEsol, all on that one structure, with a cutoff of 450 eV, real-space projectors, Gaussian smearing of 0.05 eV, the Γ point, and the Coulomb kernel cut off across the vacuum. The PAW files are O, Si_GW, H and C. Each energy is the difference of two self-consistent total energies, with and without the hole (ΔSCF). The hole is spherical and has no spin, and the rest of the core is frozen. The runs have no spin. The electron leaves the slab. Our own classical correction turns the thin slab, with a hole in every cell, into a thick solid with one hole. It treats the hole as a charge in a layered dielectric (after Komsa and Pasquarello, Phys. Rev. Lett. 110, 095505, 2013), whose permittivity is the slab's own answer to a field in r²SCAN. With a hole the bands' fillings are held, with few or no empty bands, so VASP's warnings of too few bands and of their order are expected. The energy is minimised until a step gains under 3 meV, or for at most 16 steps (twice, if those still gain over 30), in PBEsol from the ground state's orbitals, and then in each other functional from the last one's. That aims at the state which grows out of the ground state, though where the hole pulls an empty level down, electrons can drift into it. Charges are Bader's, from critic2, and count the hole's own. They're only a rough guide to a shift, since a hole makes its atom's basin swell, and the border between two atoms of one element moves easily. So a species' gain of Bader electrons overstates what the hole draws from the slab, most of all where its atom is bonded to the surface. A bond here is a distance within about 0.4 Å of the sum of two covalent radii.", "scale": "The calculation gives only differences, so each functional is made to match one measured line of each element, which no shift depends on: O 1s at 539.9 eV in H2O gas (as given by Ozaki et al., 2016); C 1s at 290.84 eV in CH4 gas (as given by Wang and Chong, 2025); Si 2p3/2 at 107.1 eV in SiH4 gas (our estimate from the 107.3 eV that Ozaki et al., 2016 give for Si 2p, which we take for the doublet's centre).", "known_errors": "Our lab check was on OH, water and small molecules on oxides, half of them on TiO₂. r²SCAN missed 14 measured shifts between two lines of one element in one sample by 0.30 eV on average, or 11% of their mean size (HSE06 by 0.31 eV and PBEsol by 0.29 eV), and by 1.1 at most, and had the right sign in 14 of the 14 of 0.2 eV or more. It missed 4 distances between lines of unlike elements by 0.34 eV on average, or 0.16% (HSE06 by 0.26 eV and PBEsol by 0.53 eV), and by 0.5 at most. That met our own marks. It had no case like this one, with such a species on this sort of substrate, so these values' errors may be larger. On the molecules by which we chose the PAW files, r²SCAN's shifts differed on average from those of all-electron PySCF, whose whole core relaxes, by 0.03 eV for O (2%; 8 molecules; 0.05 eV in the final-state part alone), 0.05 eV for C (1%; 10 molecules; 0.03 eV in the final-state part alone) and 0.18 eV for Si (7%; 6 molecules; 0.11 eV in the final-state part alone). In tests on a few insulators and semiconductors, a line moved by 0.03 eV on average and 0.16 at most with the holes twice as far apart, at the same coverage (21 holes, in PBEsol); by 0.03 eV on average and 0.10 at most with a thicker slab (9 holes, in PBEsol); by 0.01 eV on average and 0.08 at most with a finer k-mesh (15 holes, in PBEsol); by 0.03 eV on average and 0.13 at most with a cutoff of 600 eV and exact projectors (9 holes, in r²SCAN). Between our thin slabs of one compound, the distance of the substrate's own lines from each other varies by up to about 0.4 eV (0.7 in SrTiO₃). No shift of a surface species from a free molecule was checked against measurements, and such a one also has the error of the face's vacuum level. The lines are for this coverage, and include the field of the species in the other cells. In three PBEsol tests outside metals, a quarter of the coverage moved a line by 0.14 to 0.37 eV, or 14 to 27% of the species' change to the vacuum level. A line also depends on its structure: bonds 0.02 Å shorter moved one molecule's Hf 4f by 0.22 eV.", "substrate": {"about": "Its own lines are of a hole on one atom near the clean slab's middle, which is only 7 Å under its outermost atoms, moved by their initial-state shifts to the mean of that element's atoms there.", "binding_energy_eV": {"Si 2p3/2": {"r²SCAN": 108.38, "HSE06": 108.42, "PBEsol": 108.13}, "O 1s": {"r²SCAN": 537.58, "HSE06": 537.54, "PBEsol": 537.54}}, "standard_deviation_of_those_atoms'_levels_in_r²SCAN_eV": {"Si": 0.18, "O": 0.16}, "electronic_permittivity_in_the_slab's_middle_in_r²SCAN": 2.3, "change_of_the_vacuum_level_from_the_clean_face's_in_r²SCAN_eV": 0.25}, "lines": [{"line": "O 1s", "atom": "O1", "which_is": "O in C5H10O2, bonded to C, and to Si of the surface", "atoms_like_it_with_itself": 1, "bond_lengths_ang": {"C": [1.42], "surface Si": [1.64]}, "height_over_the_clean_face's_outermost_heavy_atom_ang": -0.6, "binding_energy_eV": {"r²SCAN": 536.35, "HSE06": 536.32, "PBEsol": 536.4}, "shifts": [{"from": "the substrate's own line", "eV": {"r²SCAN": -1.23, "HSE06": -1.22, "PBEsol": -1.15}, "initial-state_part_in_r²SCAN_eV": -1.09, "final-state_part_in_r²SCAN_eV": -0.14}, {"from": "free tBuCOOH's O bonded to C", "eV": {"HSE06": -1.52, "PBEsol": -1.52}, "initial-state_part_in_r²SCAN_eV": -0.37, "final-state_part_in_r²SCAN_eV": -1.12}], "in_r²SCAN": {"bader_charge_without_and_with_the_hole_e": [-1.41, -0.8], "species'_gain_of_bader_electrons_with_the_hole": 0.31, "correction_for_the_hole's_images_already_included_eV": 2.54}}, {"line": "C 1s", "atom": "C2", "which_is": "C in C5H10O2, bonded to 2 O and C, and to C of the surface", "atoms_like_it_with_itself": 1, "bond_lengths_ang": {"O": [1.41, 1.42], "C": [1.55], "surface C": [1.52]}, "height_over_the_clean_face's_outermost_heavy_atom_ang": -0.2, "binding_energy_eV": {"r²SCAN": 292.33, "HSE06": 292.45, "PBEsol": 292.31}, "shifts": [{"from": "free tBuCOOH's C bonded to 2 O and C", "eV": {"r²SCAN": -2.25, "HSE06": -2.37, "PBEsol": -2.19}, "initial-state_part_in_r²SCAN_eV": -0.84, "final-state_part_in_r²SCAN_eV": -1.41}], "in_r²SCAN": {"bader_charge_without_and_with_the_hole_e": [1.04, -0.02], "species'_gain_of_bader_electrons_with_the_hole": 0.61, "correction_for_the_hole's_images_already_included_eV": 2.58}}, {"line": "O 1s", "atom": "O3", "which_is": "O in C5H10O2, bonded to H and C", "atoms_like_it_with_itself": 1, "bond_lengths_ang": {"H": [0.97], "C": [1.41]}, "hydrogen_bonds": ["donated to O, 1.92 Å from the H"], "height_over_the_clean_face's_outermost_heavy_atom_ang": -0.4, "binding_energy_eV": {"r²SCAN": 537.1, "HSE06": 537.09, "PBEsol": 537.09}, "shifts": [{"from": "the substrate's own line", "eV": {"r²SCAN": -0.48, "HSE06": -0.45, "PBEsol": -0.46}, "initial-state_part_in_r²SCAN_eV": -0.76, "final-state_part_in_r²SCAN_eV": 0.28}, {"from": "free tBuCOOH's O bonded to H and C", "eV": {"r²SCAN": -2.72, "HSE06": -2.74, "PBEsol": -2.74}, "initial-state_part_in_r²SCAN_eV": -1.63, "final-state_part_in_r²SCAN_eV": -1.09}], "in_r²SCAN": {"bader_charge_without_and_with_the_hole_e": [-1.23, -0.76], "species'_gain_of_bader_electrons_with_the_hole": 0.26, "correction_for_the_hole's_images_already_included_eV": 2.54}}, {"line": "C 1s", "atom": "C4", "which_is": "C in C5H10O2, bonded to 4 C", "atoms_like_it_with_itself": 1, "bond_lengths_ang": {"C": [1.53, 1.53, 1.53, 1.55]}, "height_over_the_clean_face's_outermost_heavy_atom_ang": 1.4, "binding_energy_eV": {"r²SCAN": 289.66, "HSE06": 289.74, "PBEsol": 289.76}, "shifts": [{"from": "free tBuCOOH's C bonded to 4 C", "eV": {"r²SCAN": -1.64, "HSE06": -1.65, "PBEsol": -1.65}, "initial-state_part_in_r²SCAN_eV": -0.86, "final-state_part_in_r²SCAN_eV": -0.78}], "in_r²SCAN": {"bader_charge_without_and_with_the_hole_e": [0.08, -0.97], "species'_gain_of_bader_electrons_with_the_hole": 0.2, "correction_for_the_hole's_images_already_included_eV": 2.7}}, {"line": "C 1s", "atom": "C5", "which_is": "C in C5H10O2, bonded to 3 H and C", "atoms_like_it_with_itself": 3, "bond_lengths_ang": {"H": [1.09, 1.09, 1.09], "C": [1.53]}, "height_over_the_clean_face's_outermost_heavy_atom_ang": 1.9, "binding_energy_eV": {"r²SCAN": 289.33, "HSE06": 289.35, "PBEsol": 289.32}, "shifts": [{"from": "free tBuCOOH's C bonded to 3 H and C (the mean of 3 such atoms, at 290.60 eV in r²SCAN, which lie from 290.44 to 290.69)", "eV": {"r²SCAN": -1.28, "HSE06": -1.29, "PBEsol": -1.3}, "initial-state_part_in_r²SCAN_eV": -0.64, "final-state_part_in_r²SCAN_eV": -0.64}], "in_r²SCAN": {"bader_charge_without_and_with_the_hole_e": [0.0, -1.09], "species'_gain_of_bader_electrons_with_the_hole": 0.11, "range_of_the_like_atoms'_initial-state_shifts_from_this_one_eV": [-0.12, 0.03], "correction_for_the_hole's_images_already_included_eV": 2.74}}, {"line": "Si 2p3/2", "atom": "Si6", "which_is": "surface Si bonded to O and 2 C, and to O of the species", "atoms_like_it_with_itself": 1, "bond_lengths_ang": {"O": [1.65], "C": [1.85, 1.85], "species O": [1.64]}, "height_over_the_clean_face's_outermost_heavy_atom_ang": -1.3, "binding_energy_eV": {"r²SCAN": 106.13, "HSE06": 106.15, "PBEsol": 106.0}, "shifts": [{"from": "the substrate's own line", "eV": {"r²SCAN": -2.26, "HSE06": -2.27, "PBEsol": -2.13}, "initial-state_part_in_r²SCAN_eV": -2.0, "final-state_part_in_r²SCAN_eV": -0.26}], "in_r²SCAN": {"bader_charge_without_and_with_the_hole_e": [3.01, 2.57], "correction_for_the_hole's_images_already_included_eV": 2.49}}, {"line": "C 1s", "atom": "C7", "which_is": "surface C bonded to 3 H, and to C of the species", "atoms_like_it_with_itself": 1, "bond_lengths_ang": {"H": [1.09, 1.09, 1.09], "species C": [1.52]}, "height_over_the_clean_face's_outermost_heavy_atom_ang": -1.0, "binding_energy_eV": {"r²SCAN": 289.26, "HSE06": 289.29, "PBEsol": 289.23}, "in_r²SCAN": {"bader_charge_without_and_with_the_hole_e": [0.01, -1.12], "correction_for_the_hole's_images_already_included_eV": 2.52}}], "agreement_of_the_functionals": {"shifts_whose_sign_they_agree_on": 8, "shifts_whose_sign_they_disagree_on": 0, "their_mean_span": "0.07 eV, or 4% of the shifts' mean size"}, "clean_face's_top_atoms'_binding_energies_in_r²SCAN_eV": ["C bonded to 3 H and Si, 0.3 Å deep: 289.12", "Si bonded to O and 3 C, 1.4 Å deep: 105.89", "O bonded to H and Si, 3.2 Å deep: 537.10", "O bonded to H and Si, 3.8 Å deep: 538.13", "O bonded to 2 Si, 4.9 Å deep: 537.47", "Si bonded to 4 O, 3.9 Å deep: 107.62", "Si bonded to 4 O, 4.1 Å deep: 108.18"], "structure": {"about": "In Å, with z along the outward normal. The atoms with lines are numbered, and the rest of the species and the slab's nearest atoms follow.", "cell_ang": [[12.048, 0.0, 0.0], [-0.184, 12.041, 0.0], [0.0, 0.0, 26.0]], "atoms": ["O1 0.00 0.00 0.00", "C2 0.12 1.35 0.43", "O3 -1.09 2.05 0.20", "C4 0.38 1.37 1.96", "C5 0.52 2.82 2.45", "Si6 -1.22 -0.85 -0.69", "C7 1.25 1.96 -0.40", "C -0.79 0.71 2.69", "C 1.66 0.60 2.29", "H -0.85 -0.35 2.45", "H -1.74 1.19 2.43", "H -0.64 0.80 3.76", "H 1.76 0.50 3.37", "H 1.64 -0.40 1.85", "H 2.56 1.11 1.93", "H 0.70 2.82 3.52", "H 1.36 3.33 1.97", "H -0.39 3.38 2.25", "H -1.12 2.32 -0.73", "H 1.32 3.04 -0.26", "H 2.20 1.49 -0.17", "H 1.05 1.76 -1.46", "O -1.71 -0.19 -2.12", "C -2.76 -0.99 0.34", "C -0.40 -2.45 -1.09", "O -1.28 2.32 -2.64", "H -2.59 -1.47 1.30", "H -3.50 -1.57 -0.22", "H 0.46 -2.27 -1.74", "H -3.18 0.00 0.52", "H -0.03 -2.94 -0.18", "H -1.07 -3.14 -1.60", "H -0.50 5.17 0.44", "H 4.26 -0.70 0.87", "H -3.08 4.05 -1.82", "H -3.34 4.04 -0.08", "Si -2.12 0.97 -3.12", "H -0.19 5.18 -1.29", "H 2.45 -0.93 -1.73", "Si -0.21 2.92 -3.71", "C -3.42 4.66 -0.98", "O 0.90 3.94 -3.15", "H 2.69 -3.35 0.36"]}, "run_times": ["the ground state of a slab in VASP, in PBEsol and then r²SCAN and then HSE06, with its answer to a field (154 atoms): 1,375 s on 16 vCPUs (AMD EPYC).", "a core hole of a slab in VASP, in PBEsol and then r²SCAN and then HSE06, 7 runs (154 atoms): 574 to 1,349 s each on 16 vCPUs (AMD EPYC, Intel Xeon)."]}